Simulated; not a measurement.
{"formula": "SrY3Al8", "space_group": "P3m1", "property": "plasma frequency and Fermi velocity", "method": {"name": "r²SCAN", "program": "The DFT code and BoltzTraP2 26.3.1", "known_error": "In our tests on 28 metals, its plasma frequencies missed the measured ones by 13% in the median and were mostly too high, most of all in the magnets Fe and FeSn, at 1.7 and 2.6 times the measured."}, "notes": ["BoltzTraP2 interpolated the bands from 712 irreducible k-points. The sums over the Fermi surface are at 300 K, without spin–orbit coupling. The plasma frequency is Drude's, unscreened. All electrons are taken to have one mean free path λ, which isn't calculated. Correlations that make electrons heavier are left out."], "structure": {"cell": {"a": 5.594, "c": 9.286}, "sites": [["Sr", "1a", 0, 0, 0], ["Y", "1a", 0, 0, 0.3679], ["Y", "1b", "1/3", "2/3", 0.501], ["Y", "1b", "1/3", "2/3", 0.8665], ["Al", "1c", "2/3", "1/3", 0.4356], ["Al", "1c", "2/3", "1/3", 0.9333], ["Al", "3d", 0.4964, 0.5036, 0.1919], ["Al", "3d", 0.8361, 0.1639, 0.678]], "relaxed_in": "r²SCAN", "starting_structure": "a calculated one from the Alexandria database"}, "values": {"plasma_frequency_eV": 3.77, "rms_fermi_velocity_1e5_m_per_s": 4.45, "resistivity_times_mean_free_path_1e-16_ohm_m2": 16.7, "lowest_plasma_frequency_eV": 3.51, "highest_plasma_frequency_eV": 4.23, "resistivity_times_mean_free_path_along_best_axis_1e-16_ohm_m2": 14.2, "resistivity_times_mean_free_path_along_worst_axis_1e-16_ohm_m2": 18.4}, "ground_state": {"method": "r²SCAN", "program": "dft", "energy_above_hull_meV_per_atom": 48, "magnetic_order": "none"}, "notes_on_the_results": {"notes": ["The plasma frequency is 3.51 eV in the ab plane and 4.23 along c, with a root mean square of 3.77. On their own k-mesh, these sums have 0.58 states per eV and atom at the Fermi level.", "The resistivity times λ is 18.4 × 10⁻¹⁶ Ω m² in the ab plane and 14.2 along c, with a harmonic mean of 16.7."]}, "run_times": {"this_property": ["r²SCAN single point with band energies, 7 runs (12 atoms, 240 k-points): from 9 s (bands at 101 k-points) to 42 s (bands at 712 k-points) on 16 vCPUs, summing to 2.2 min.", "BoltzTraP2, band interpolation and Boltzmann transport, 4 runs (12 atoms, 6 bands): from 4 s (44 irreducible k-points) to 7 s (712 irreducible k-points) on 4 vCPUs (AMD EPYC), summing to 20 s.", "Together these used 36 vCPU-minutes."]}}